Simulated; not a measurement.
{"subject": "Diffusion of one Al adatom on Ti(0001)", "series": ["Adatoms on Ti(0001), in which the adatom changes", "Al adatoms on metals' close-packed faces, in which the substrate's metal changes"], "substrate": "The cell has Ti₆₄ and one adatom, in 11.60 × 11.60 Å at 60°, and is 22.2 Å high. It was cut from the hcp crystal (a = 2.901 Å in PBEsol, and r²SCAN+rVV10's c/a of 1.580), with close-packed rows along x, and its lowest 32 atoms are held. In PBEsol the slab's moments of over 0.3 μB are all parallel. The clean slab was relaxed in each semilocal method, also from one random shake, which found nothing lower by over 0.02 eV. No other reconstruction was tried, whatever the real face does.", "method": {"PBEsol": "Plane-wave PAW in the DFT code, with a cutoff of 420 eV (the middle of a smooth one), 3 × 3 k-points centred on Γ, Gaussian smearing of 0.15 eV extrapolated to zero, and a dipole correction. Spin is collinear, with a free moment. Each site and saddle is converged to 0.03 eV/Å on DFT's own forces, and each saddle's DFT curvature along its path is negative or nearly zero, unless a doubt says otherwise. Forces had an SCF tolerance of 1e-6 eV an atom, which is looser than the default. Each energy had the default, and the program's search for lower electronic states. In a magnetic slab that search keeps the order of the slab's moments.", "r²SCAN+rVV10": "Converged in the same way at its own lattice constant (+0.9%), with a cutoff of 450 eV. PBEsol's points didn't give its barriers, so it had a search of its own, from those paths.", "RPBE": "Converged in the same way at its own lattice constant (+2.3%), with a cutoff of 420 eV. Its points began at PBEsol's, and it had no search of its own for other sites or paths.", "search": "The learned potential PET-MAD-S v1.6.0, corrected to this case's 21 PBEsol points, proposed the structures. From 6 unlike places it found 1 site and traced 1 path between sites, and 6 exchanges with one surface atom, of which DFT followed the lowest if it came within about 0.6 eV of the hops. Every energy here is DFT's, but which sites a saddle joins, and the stability of each point in other directions, rest on that corrected potential. An exchange that DFT didn't follow can still end far below the adatom's lowest site.", "left_out": "The energies have no zero-point or thermal part, and no spin–orbit coupling. The cell is neutral, and the surface has no defects but those named."}, "known_errors": ["Against 87 measured barriers on flat faces, mostly of metals, r²SCAN+rVV10's median error is 26% (0.08 eV), more often too high than too low, which misses our mark of 20%. Between cases that share an adatom or a substrate and differ by over 0.1 eV, it has the right order in 169 of 186 pairs, with a mean error of 47% of the mean difference. The measurements have errors too, and those of different laboratories sometimes differ severalfold. On the 67 that all three have, the median errors are 25% in r²SCAN+rVV10, 26% in PBEsol and 19% in RPBE.", "Against 26 measured adsorption energies of metal atoms, nearly all on metals, r²SCAN+rVV10's median error is 26% (0.53 eV; always guessing the measured median gives 15%), and it binds too strongly in 21. That misses our mark of 10%.", "A harder search from other starts, begun on another potential, was made for 24 random cases of this sort. It changed none of 31 barriers by over 0.03 eV, and 2 more had a value in only one of the searches. Rearranged structures are only met by chance, and it met one over 0.1 eV below the usual search's lowest in 1 of those cases. In one its lowest site was 1.6 eV (20%) higher.", "In 15 random cases on flat metals, two more layers with a finer k-mesh and more vacuum changed barriers by a mean of 0.01 eV (2% of their mean size) and at most 0.03 eV, and adsorption energies by a mean of 0.04 eV (1% or less of their mean size) and at most 0.14 eV. In 1 case the larger cell gave no barrier. In one more the two cells' lowest sites were unlike structures, 2.8 eV apart.", "In 11 random cases on flat metals, a wider cell changed barriers by a mean of 0.01 eV (3% of their mean size) and at most 0.07 eV, and adsorption energies by a mean of 0.04 eV (1% of their mean size) and at most 0.11 eV. In one more the two cells' lowest sites were unlike structures, 1.1 eV apart."], "meanings": "An adsorption energy is from the clean slab and the free atom, and is negative where the atom binds. A barrier for hopping is the highest saddle on the lowest route that was found from the adatom's lowest site to a copy of it, less that site's energy. A structure counts as rearranged, and not as a site, if an atom of the slab has left its place, or if the adatom lies over 2 Å below where it would touch the slab from above (by covalent radii).", "doubts": ["Some of these results are doubtful; see the notes after them."], "energies_eV": {"barrier for hopping, in the easiest direction": {"PBEsol": 0.054, "r²SCAN+rVV10": 0.027, "RPBE": 0.089}, "adsorption energy": {"PBEsol": -3.92, "r²SCAN+rVV10": -3.688, "RPBE": -3.258}}, "agreement_between_methods": ["The barrier for hopping spans 0.062 eV among these 3 methods, or 109% of their mean size.", "The adsorption energy spans 0.662 eV among these 3 methods, or 18% of their mean size.", "They agree on the sign of each energy that more than one of them gives."], "rates_per_second": {"about": "At 25, 100, 250 and 400 °C, for crossing one copy of that saddle from the site that its barrier counts from, by transition-state theory with no tunnelling or recrossing. Every method takes PBEsol's prefactors, which treat the adatom alone, on a held slab, as a quantum harmonic oscillator. The prefactors haven't been checked against measurements, and an error of 0.1 eV in a barrier changes a rate 49-fold at 25 °C and 5.6-fold at 400 °C.", "hopping, in the easiest direction": {"prefactor": "4.5e12, 4.4e12, 4.4e12, 4.4e12 (from vibrations of 3.5, 3.8 and 7.9 THz at the site, and 2.8 and 8.3 THz across the saddle)", "note": "The barrier is under 3 kT from 25 °C in PBEsol and r²SCAN+rVV10, and from 100 °C in RPBE. The motion is then no longer by separate hops, and the rate is only a scale.", "PBEsol": "5.5e11, 8.3e11, 1.3e12, 1.7e12", "r²SCAN+rVV10": "1.6e12, 1.9e12, 2.4e12, 2.8e12", "RPBE": "1.4e11, 2.8e11, 6.1e11, 9.5e11", "fastest_over_slowest": "11, 6.9, 4, 2.9"}}, "routes_in_PBEsol": {"barrier for hopping, in the easiest direction": "Routes of this height span the whole plane. On the corrected potential one of them has 1 move, of 2.9 Å, and advances by (1.4, 2.5) Å."}, "sites_and_saddles_in_PBEsol": {"lowest site": {"place": "0.2 Å from an hcp hollow (above an atom of the second layer)", "nearest_neighbours_A": "1 Ti at 2.59, 2 Ti at 2.68", "height_over_the_clean_slab's_outermost_atom_A": 1.96, "most_displaced_atom_of_the_slab": "Ti, by 0.19 Å", "adatom's_Hirshfeld_moment_muB_along_the_top_layer's": -0.01, "change_in_the_work_function_eV": -0.1, "atoms_around_the_adatom_A": "Al 0.00 0.00 0.00; Ti 1.24 -0.73 -2.15; Ti -0.20 1.74 -2.03; Ti -1.62 -0.72 -2.02; Ti 2.66 1.74 -1.82; Ti -0.19 -3.20 -1.82; Ti -3.10 1.78 -1.86"}, "saddle of the hop": {"energy_over_the_lowest_site_eV": 0.054, "place": "0.8 Å from an fcc hollow (above no atom of the second layer)", "nearest_neighbours_A": "1 Ti at 2.47, 2 Ti at 2.85", "height_over_the_clean_slab's_outermost_atom_A": 1.94, "most_displaced_atom_of_the_slab": "Ti, by 0.37 Å", "adatom's_Hirshfeld_moment_muB_along_the_top_layer's": -0.01, "change_in_the_work_function_eV": -0.11, "adatom's_rough_share_of_the_motion_along_the_path": 0.84, "atoms_around_the_adatom_A": "Al 0.00 0.00 0.00; Ti -0.78 0.44 -2.30; Ti 2.07 0.44 -1.90; Ti 0.65 -2.02 -1.90; Ti 0.69 2.81 -1.82; Ti -2.09 -2.01 -1.82; Ti -2.25 2.95 -1.84; Ti -3.68 0.47 -1.84"}}, "in_the_other_searches": {"r²SCAN+rVV10": {"lowest site": {"place": "the site atop an atom", "nearest_neighbours_A": "1 Ti at 2.39", "size_of_the_adatom's_moment_muB": 0.24}, "saddle of the easiest hop": {"place": "an hcp hollow (above an atom of the second layer)", "nearest_neighbours_A": "1 Ti at 2.63, 1 Ti at 2.64, 1 Ti at 2.70", "size_of_the_adatom's_moment_muB": 0.35}}}, "clean_surface": {"work_function_eV": {"PBEsol": 4.47, "r²SCAN+rVV10": 4.04, "RPBE": 4.0}, "top_layer's_d_band_centre_from_the_Fermi_level_eV": {"PBEsol": {"Ti": 1.05}}, "largest_Hirshfeld_moment_of_an_atom_muB": {"PBEsol": 0.77, "r²SCAN+rVV10": 1.68, "RPBE": 1.19}}, "free_atom": {"moment_muB": {"PBEsol": 1.0, "r²SCAN+rVV10": 1.0, "RPBE": 1.0}}, "notes_on_the_results": {"doubts": ["For the lowest site, saddle of the hop and clean slab, the program warned in PBEsol that it couldn't confirm the electronic state as the lowest."]}, "run_times": ["r²SCAN+rVV10 relaxation of a bulk metal in the DFT code (2 atoms): 12 s on 8 vCPUs (AMD EPYC).", "r²SCAN+rVV10 relaxation of a clean slab (64 atoms): 1,138 s on 16 vCPUs (AMD EPYC).", "PBEsol relaxation of a bulk metal in the DFT code (2 atoms): 9 s on 8 vCPUs (AMD EPYC).", "PBEsol relaxation of a clean slab, 2 runs (64 atoms): 132 to 874 s each on 16 vCPUs (AMD EPYC).", "search for sites and paths on the learned potential PET-MAD-S v1.6.0 (65 atoms): 305 s on 8 vCPUs (AMD EPYC).", "PBEsol single points that steer the search in the DFT code, 3 runs (65 atoms): 174 to 299 s each on 16 vCPUs (AMD EPYC, Intel Xeon).", "search for sites and paths on the learned potential PET-MAD-S v1.6.0, corrected to the DFT points so far, 6 runs (65 atoms): 114 to 684 s each on 8 vCPUs (AMD EPYC).", "PBEsol points that settle a minimum, and its search for lower states, in the DFT code (65 atoms): 1,136 s on 16 vCPUs (AMD EPYC).", "PBEsol points that settle a saddle, and its search for lower states, in the DFT code, 3 runs (65 atoms): 1,130 to 1,821 s each on 16 vCPUs (AMD EPYC, Intel Xeon).", "PBEsol single point of a clean slab, with the search for lower states, in the DFT code (64 atoms): 888 s on 16 vCPUs (AMD EPYC).", "PBEsol states of a free atom in the DFT code (1 atoms): 65 s on 8 vCPUs (AMD EPYC).", "PBEsol single points for the adatom's vibrations in the DFT code, 2 runs (65 atoms): 239 to 278 s each on 16 vCPUs (AMD EPYC).", "r²SCAN+rVV10 single point of a clean slab, with the search for lower states, in the DFT code (64 atoms): 332 s on 16 vCPUs (AMD EPYC).", "r²SCAN+rVV10 states of a free atom in the DFT code (1 atoms): 222 s on 8 vCPUs (AMD EPYC).", "r²SCAN+rVV10 points that settle a minimum, and its search for lower states, in the DFT code (65 atoms): 1,002 s on 16 vCPUs (Intel Xeon).", "r²SCAN+rVV10 points that settle a saddle, and its search for lower states, in the DFT code, 2 runs (65 atoms): 684 to 2,029 s each on 16 vCPUs (Intel Xeon, Intel Xeon 6975P-C).", "r²SCAN+rVV10 single points that steer the search in the DFT code (65 atoms): 365 s on 16 vCPUs (Intel Xeon).", "RPBE relaxation of a bulk metal in the DFT code (2 atoms): 9 s on 8 vCPUs (AMD EPYC).", "RPBE relaxation of a clean slab, 2 runs (64 atoms): 93 to 278 s each on 16 vCPUs (AMD EPYC).", "RPBE single point of a clean slab, with the search for lower states, in the DFT code (64 atoms): 273 s on 16 vCPUs (AMD EPYC).", "RPBE states of a free atom in the DFT code (1 atoms): 41 s on 8 vCPUs (AMD EPYC).", "RPBE points that settle a minimum, and its search for lower states, in the DFT code (65 atoms): 452 s on 16 vCPUs (AMD EPYC).", "RPBE points that settle a saddle, and its search for lower states, in the DFT code (65 atoms): 586 s on 16 vCPUs (Intel Xeon)."]}